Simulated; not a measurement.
{"formula": "CsZnInCl4", "space_group": "P2_1/m", "property": "refractive index and optical absorption", "method": {"name": "r²SCAN+rVV10 by independent particles, moved to HSE06's gap, without excitons, local fields, phonons or spin–orbit coupling", "program": "dft", "known_error": "In our tests on 54 crystals with direct gaps over 1.2 eV, it missed the refractive index measured below the gap by 3% on average, while Abbe numbers were about a quarter too high, and absorption near the edge was often only half the measured."}, "notes": ["The onsets share the error of HSE06's gap. In our tests on 31 oxides and halides of Zn, Cd, Ga, In, Ge, Sn or Sb, HSE06's gap was nearly always narrower than the measured one, by 0.55 eV on average.", "Coordinates of k are in the reciprocal axes of the conventional cell.", "The remaining notes are on the crystal's structure and ground state.", "The gap of a halide in r²SCAN+rVV10 is typically 25 to 35% too narrow, by our tests."], "values": {"refractive_index_at_long_wavelengths": 1.86, "electronic_permittivity": 3.47, "refractive_index_at_589_nm": 1.92, "refractive_index_at_589_nm_by_polarisation": {"at 6° from c": 1.91, "along b": 1.91, "nearly perpendicular to the bc plane": 1.95}, "birefringence_at_long_wavelengths": 0.037, "birefringence_at_589_nm": 0.047, "abbe_number": 19, "onset_of_direct_absorption_at_1_per_μm_eV": 3.72, "onset_above_band_gap_eV": 0.03, "onset_of_direct_absorption_at_10_per_μm_eV": 3.86, "direct_absorption_at_589_nm_per_μm": 0, "efficiency_of_an_ideal_solar_cell_0.5_μm_thick_by_direct_absorption_percent": 0.5}, "structure": {"cell": {"a": 6.362, "b": 7.069, "c": 9.44, "beta": 102.86}, "sites": [["Cs", "2e", 0.2304, 0.25, 0.099], ["Zn", "2e", 0.4002, 0.25, 0.7143], ["In", "2e", 0.8367, 0.25, 0.4967], ["Cl", "2e", 0.3634, 0.25, 0.4676], ["Cl", "2e", 0.75, 0.25, 0.8277], ["Cl", "4f", 0.2434, 0.5124, 0.7795]], "relaxed_in": "r²SCAN+rVV10", "starting_structure": "a calculated one from the Alexandria database"}, "ground_state": {"method": "r²SCAN+rVV10", "program": "dft", "energy_above_hull_meV_per_atom": 3, "magnetic_order": "none"}, "notes_on_the_results": {"notes": ["Every transition is moved up by 0.54 eV, which makes the least direct gap 3.72 eV, as in HSE06. The band gap in HSE06 is 3.68 eV, and without phonons nothing is absorbed between the two.", "The transition across r²SCAN+rVV10's least direct gap, at a point near k = (0.5, 0.23, −0.5), is weak: its Kane energy 2|p|²/m is 0.80 eV, as a mean over polarisations. The first transition at that point whose mean Kane energy is 1 eV or more lies 0.77 eV higher.", "Some polarisation reaches 1 per μm at 3.72 eV, and at 5.02 eV all of them do, a spread of 1.30 eV. The first polarisation lies along a and the last nearly perpendicular to the ab plane, 84° apart.", "Up to 11 eV, the mean ε₂, smoothed by 0.1 eV, has peaks of 2.1 at 4.7 eV, 3.6 at 6.3 eV, 3.3 at 7.9 eV and 3.5 at 9.5 eV."]}, "run_times": {"this_property": ["HSE06 single point with band energies (14 atoms, 12 k-points, bands at 6 k-points): 17 s on 16 vCPUs (Intel Xeon).", "r²SCAN+rVV10 single point with independent-particle optics (14 atoms, 40 k-points, 135 bands, k·p interpolation between the k-points): 57 s on 4 vCPUs (Intel Xeon).", "r²SCAN+rVV10 single point with independent-particle optics (14 atoms, 40 k-points, 1 k-point for the optics, 31 empty bands): 40 s on 4 vCPUs (Intel Xeon).", "Together these used 11 vCPU-minutes."]}}